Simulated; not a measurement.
{"formula": "CuH", "space_group": "P6_3mc", "property": "formation and cohesive energy", "units": {"formation energy": "eV per atom", "cohesive energy": "eV per atom"}, "notes": ["The measured volume is a single paper's, mostly at room temperature, and other papers' can differ from it by 1 or 2%.", "These energies are for 0 K, without zero-point motion, and without spin–orbit coupling unless their method names it.", "The starting structure is a measured one from the Crystallography Open Database, with 4 atoms in the primitive cell.", "A method without structure_from relaxed the crystal itself. Its time sums all of its runs on this crystal, with any search of magnetic orders. A method with structure_from starts from that ground state, whose runs its time leaves out, and so does one with relaxed_again_from, which then relaxes the crystal by its own method. Runs on elements and free atoms, which many crystals share, are mostly left out too. Machines differ, so like runs' times can differ severalfold. K-points are counted before symmetry."], "calculated": {"the local density approximation": [{"method": "LDA", "program": "our DFT code", "notes": ["Its PAW files were made for PBE, and in tests two programs' LDA formation energies typically differed by 0.01 eV per atom, and by 0.02 in oxides."], "values": {"formation energy": 0.02}, "volume_above_measured_percent": -11.0, "vCPU_hours": 0.027, "longest_run": "Our DFT code, LDA relaxation (4 atoms, 847 k-points, 8 steps): 4 s on 4 vCPUs (AMD EPYC)"}], "GGAs": [{"method": "AM05", "program": "VASP 6.6.1", "notes": ["H₂ and N₂ may have been run in smaller boxes in this functional, which moves their energies by about 4 and 3 meV per atom."], "values": {"formation energy": 0.127}, "volume_above_measured_percent": -7.8}, {"method": "BLYP", "program": "our DFT code", "values": {"formation energy": 0.173}, "volume_above_measured_percent": 3.3, "vCPU_hours": 0.029, "longest_run": "Our DFT code, BLYP relaxation (4 atoms, 726 k-points, 7 steps): 4 s on 4 vCPUs (AMD EPYC)"}, {"method": "PBE", "program": "our DFT code", "values": {"formation energy": 0.137}, "volume_above_measured_percent": -3.0, "vCPU_hours": 0.03, "longest_run": "Our DFT code, PBE relaxation (4 atoms, 726 k-points, 7 steps): 4 s on 4 vCPUs (AMD EPYC)"}, {"method": "PBEsol", "program": "our DFT code", "values": {"formation energy": 0.082}, "volume_above_measured_percent": -7.9, "vCPU_hours": 0.023, "longest_run": "Our DFT code, PBEsol relaxation (4 atoms, 726 k-points, 7 steps): 3 s on 4 vCPUs (AMD EPYC)"}, {"method": "revPBE", "program": "our DFT code", "values": {"formation energy": 0.19}, "volume_above_measured_percent": -0.6, "vCPU_hours": 0.029, "longest_run": "Our DFT code, revPBE single point with band energies (4 atoms, 847 k-points, bands at 301 k-points): 4 s on 4 vCPUs (AMD EPYC)"}, {"method": "RPBE", "program": "our DFT code", "values": {"formation energy": 0.193}, "volume_above_measured_percent": 0.4, "vCPU_hours": 0.028, "longest_run": "Our DFT code, RPBE single point with band energies (4 atoms, 847 k-points, bands at 260 k-points): 4 s on 4 vCPUs (AMD EPYC)"}], "GGAs with dispersion forces": [{"method": "BEEF-vdW", "program": "VASP 6.6.1", "values": {"formation energy": 0.219}, "volume_above_measured_percent": 0.3}, {"method": "optB86b-vdW", "program": "VASP 6.6.1", "values": {"formation energy": 0.14}, "volume_above_measured_percent": -4.4}, {"method": "optB88-vdW", "program": "VASP 6.6.1", "values": {"formation energy": 0.141}, "volume_above_measured_percent": -2.3}, {"method": "PBE+D3", "program": "our DFT code", "values": {"formation energy": 0.128}, "volume_above_measured_percent": -8.2, "vCPU_hours": 0.027, "longest_run": "Our DFT code, PBE+D3 relaxation (4 atoms, 726 k-points, 7 steps): 4 s on 4 vCPUs (AMD EPYC)"}, {"method": "rev-vdW-DF2", "program": "VASP 6.6.1", "values": {"formation energy": 0.14}, "volume_above_measured_percent": -4.0}, {"method": "revPBE+D3", "program": "our DFT code", "values": {"formation energy": 0.165}, "volume_above_measured_percent": -11.0, "vCPU_hours": 0.023, "longest_run": "Our DFT code, revPBE+D3 single point with band energies (4 atoms, 847 k-points, bands at 301 k-points): 4 s on 4 vCPUs (AMD EPYC)"}, {"method": "rVV10", "program": "VASP 6.6.1", "values": {"formation energy": 0.154}, "volume_above_measured_percent": -0.5}, {"method": "vdW-DF-cx", "program": "VASP 6.6.1", "values": {"formation energy": 0.142}, "volume_above_measured_percent": -6.1}, {"method": "vdW-DF2", "program": "VASP 6.6.1", "values": {"formation energy": 0.189}, "volume_above_measured_percent": 9.0}, {"method": "vdW-DF3-opt2", "program": "VASP 6.6.1", "values": {"formation energy": 0.125}, "volume_above_measured_percent": -4.3}], "meta-GGAs": [{"method": "LAK", "program": "VASP 6.6.1", "values": {"formation energy": 0.091}, "volume_above_measured_percent": 0.5}, {"method": "MS2", "program": "VASP 6.6.1", "values": {"formation energy": 0.178}, "volume_above_measured_percent": -7.0}, {"method": "OFR2", "program": "VASP 6.6.1", "notes": ["In our tests this functional took one or more elements, which it isn't run on, to energies that seem too low by over 0.1 eV per atom. A compound could do the same."], "values": {"formation energy": 0.103}, "volume_above_measured_percent": -7.2}, {"method": "revTPSS", "program": "VASP 6.6.1", "notes": ["In our tests this functional took one or more elements, which it isn't run on, to energies that seem too low by over 0.1 eV per atom. A compound could do the same."], "values": {"formation energy": 0.241}, "volume_above_measured_percent": -6.8}, {"method": "r²SCAN", "program": "our DFT code", "values": {"formation energy": 0.116, "cohesive energy": 3.0}, "volume_above_measured_percent": -5.8, "vCPU_hours": 0.031, "longest_run": "Our DFT code, r²SCAN relaxation (4 atoms, 726 k-points, 7 steps): 4 s on 4 vCPUs (AMD EPYC)"}, {"method": "r²SCAN", "program": "VASP 6.6.1", "values": {"formation energy": 0.109, "cohesive energy": 3.0}, "volume_above_measured_percent": -6.1}, {"method": "r²SCAN+D3", "program": "our DFT code", "values": {"formation energy": 0.114}, "volume_above_measured_percent": -8.2, "vCPU_hours": 0.03, "longest_run": "Our DFT code, r²SCAN+D3 relaxation (4 atoms, 726 k-points, 7 steps): 4 s on 4 vCPUs (AMD EPYC)"}, {"method": "r²SCAN+D4", "program": "our DFT code", "values": {"formation energy": 0.118}, "volume_above_measured_percent": -6.7, "vCPU_hours": 0.032, "longest_run": "Our DFT code, r²SCAN+D4 relaxation (4 atoms, 726 k-points, 7 steps): 4 s on 4 vCPUs (AMD EPYC)"}, {"method": "r²SCAN+rVV10", "program": "our DFT code", "values": {"formation energy": 0.112, "cohesive energy": 3.12}, "volume_above_measured_percent": -7.0, "vCPU_hours": 0.031, "longest_run": "Our DFT code, r²SCAN+rVV10 relaxation (4 atoms, 726 k-points, 7 steps): 4 s on 4 vCPUs (AMD EPYC)"}, {"method": "SCAN", "program": "VASP 6.6.1", "values": {"formation energy": 0.114}, "volume_above_measured_percent": -7.0}], "hybrid functionals": [{"method": "B3LYP", "program": "our DFT code", "values": {"formation energy": 0.086}, "volume_above_measured_percent": 2.3, "vCPU_hours": 0.3, "longest_run": "Our DFT code, B3LYP single point (4 atoms, 320 k-points): 11 s on 16 vCPUs (AMD EPYC)"}, {"method": "HSE06", "program": "our DFT code", "values": {"formation energy": 0.053}, "volume_above_measured_percent": -2.9, "vCPU_hours": 0.31, "longest_run": "Our DFT code, HSE06 single point (4 atoms, 320 k-points): 12 s on 16 vCPUs (AMD EPYC)"}, {"method": "HSE06+D3", "program": "our DFT code", "values": {"formation energy": 0.071}, "volume_above_measured_percent": -9.1, "vCPU_hours": 0.32, "longest_run": "Our DFT code, HSE06+D3 relaxation (4 atoms, 320 k-points, 6 steps): 17 s on 16 vCPUs (AMD EPYC)"}, {"method": "HSEsol", "program": "our DFT code", "values": {"formation energy": 0.015}, "volume_above_measured_percent": -6.7, "vCPU_hours": 0.58, "longest_run": "Our DFT code, HSEsol single point (4 atoms, 320 k-points, spin-polarised): 48 s on 16 vCPUs (AMD EPYC)"}, {"method": "PBE0", "program": "our DFT code", "values": {"formation energy": 0.044}, "volume_above_measured_percent": -3.0, "vCPU_hours": 0.38, "longest_run": "Our DFT code, PBE0 relaxation (4 atoms, 320 k-points, 5 steps): 22 s on 16 vCPUs (Intel Xeon)"}, {"method": "r²SCAN0", "program": "our DFT code", "values": {"formation energy": 0.021}, "volume_above_measured_percent": -4.5, "vCPU_hours": 0.29, "longest_run": "Our DFT code, r²SCAN0 single point (4 atoms, 320 k-points): 12 s on 16 vCPUs (AMD EPYC)"}, {"method": "r²SCANh", "program": "our DFT code", "values": {"formation energy": 0.077}, "volume_above_measured_percent": -5.4, "vCPU_hours": 0.27, "longest_run": "Our DFT code, r²SCANh single point (4 atoms, 320 k-points, spin-polarised): 11 s on 16 vCPUs (AMD EPYC)"}]}}